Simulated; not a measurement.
{"material": "amorphous In₇₈Zn₂₂ oxide", "family": "amorphous oxide semiconductors", "design": {"base": "In", "second": "Zn", "second_percent": 22, "third": null, "third_percent": 0, "fourth": null, "fourth_percent": 0}, "nominal_atomic_percent": {"In": 32.64, "O": 58.16, "Zn": 9.21}, "method": "One cell of this glass, which learned potentials quenched from the melt and DFT then relaxed. One cell's values scatter about the glass's. Springs kept the hot anions from pairing. So fast a quench leaves more disorder than a real glass has, and the composition may really crystallise or unmix. VASP then calculated the cells in r²SCAN+rVV10 at one k-point, without spin. A cell counts as relaxed if no force is over 0.15 eV/Å. A learned potential proposes how the ions follow a strain or a field, and directions in which it slides are pinned. That can leave one cell's modulus a fifth too high. The moduli are Voigt's averages, an upper bound. Neighbours are counted within 1.32 times the cation's usual distance to its three nearest anions, and their means are over the cations. The mean bond length averages each kind of bond's median. The formation energy is from the elements' crystals and molecules, whose runs had their own cutoff and k-meshes, with no correction. The electrons' responses are plain r²SCAN's. The spectrum is of independent electrons on a finer mesh, with the empty bands raised by HSE06's shift. Tauc's line is fitted where α is 30,000 to 200,000 per cm, and no gap is given where it ends well below the cells' lowest transitions. The index is at 633 nm, from ε∞ in a finite field, with that spectrum's dispersion.", "check_against_measurements": {"summary": "Against measurements on dense films and bulk glasses of oxides and oxynitrides, this method's mean error, and its root-mean-square error in a change, were: density 1% low and 5% (45 cases); Young's modulus 18% low and 21% (29 cases); index 1% high and 3% (34 cases); dielectric constant κ 3% low and 37% (76 cases); Tauc gap 13% low and 23% (31 cases, and 1 with no value). Over amorphous materials of all sorts, they were 1% high and 2% for 50 bond lengths, and 1% high and 13% for 53 coordination numbers. No formation energy or thermal conductivity was compared.", "properties": {"density": {"bar": "met", "least_change_taken_as_resolved": "12%"}, "Young's modulus": {"bar": "missed, with an error in a change of 21% (23% among films), against a bar of 11% and 64% for predicting no change", "least_change_taken_as_resolved": "26%"}, "refractive index": {"bar": "missed, with an error in a change of 4.1% among films, against a bar of 3.5% and 19% for predicting no change", "least_change_taken_as_resolved": "7%"}, "dielectric constant κ": {"bar": "missed, with an error in a change of 37% (45% among films), against a bar of 15% and 90% for predicting no change", "least_change_taken_as_resolved": "57%"}, "mean bond length": {"bar": "missed, with an error in a change of 2.7% among films, against a bar of 2% and 22% for predicting no change", "least_change_taken_as_resolved": "4%"}, "mean coordination number": {"bar": "missed, with an error in a change of 13% (15% among films), against a bar of 10% and 69% for predicting no change", "least_change_taken_as_resolved": "17%"}}}, "atoms_in_the_cell": {"In": 32, "O": 57, "Zn": 9}, "density_g_per_cm3": 6.787, "youngs_modulus_gpa": 123.031, "mean_coordination": 5.439, "mean_bond_length_angstrom": 2.14, "formation_energy_ev_per_atom": -1.751, "bulk_modulus_gpa": 123.76, "shear_modulus_gpa": 46.103, "failures": [], "structure_from_the_learned_potential": {"cubic_cell_side_angstrom": 10.839, "positions_angstrom": {"In": [[3.051, 8.217, 3.453], [4.126, 3.295, 7.387], [9.356, 4.813, 7.403], [6.01, 8.397, 1.146], [8.303, 5.051, 2.125], [5.229, 5.631, 1.631], [2.457, 10.399, 0.998], [10.785, 5.117, 4.34], [6.454, 7.631, 7.625], [1.127, 9.438, 6.567], [4.12, 10.705, 6.208], [0.852, 10.668, 3.944], [1.387, 2.681, 6.079], [5.857, 2.843, 3.934], [8.819, 7.77, 5.043], [0.843, 7.293, 9.593], [6.481, 0.096, 9.42], [2.812, 6.461, 6.884], [0.029, 2.105, 1.619], [2.267, 0.856, 8.909], [9.892, 1.201, 7.578], [4.622, 2.413, 0.014], [8.985, 2.336, 4.465], [8.433, 10.714, 2.361], [1.627, 5.457, 1.329], [10.647, 7.874, 2.411], [7.024, 10.409, 5.667], [3.888, 8.796, 9.425], [1.326, 3.969, 9.356], [5.439, 0.3, 2.609], [10.124, 10.327, 10.447], [8.9, 6.39, 10.315]], "O": [[3.114, 1.647, 6.758], [5.999, 8.926, 9.333], [8.674, 2.938, 8.282], [10.567, 5.37, 9.021], [7.713, 6.045, 8.543], [6.466, 4.583, 2.912], [8.068, 8.807, 6.767], [2.272, 5.735, 10.115], [6.862, 6.631, 5.731], [1.824, 1.17, 2.495], [2.611, 9.7, 4.986], [5.976, 0.673, 7.383], [9.79, 3.739, 2.934], [3.557, 6.778, 5.007], [5.209, 4.502, 10.662], [7.361, 3.339, 5.396], [10.044, 0.942, 3.274], [1.04, 0.63, 10.69], [4.101, 9.666, 2.127], [9.294, 6.519, 3.328], [1.339, 6.465, 3.192], [3.964, 0.291, 10.339], [8.568, 0.046, 9.043], [1.163, 3.541, 0.667], [4.615, 3.974, 5.268], [5.995, 3.977, 7.742], [9.626, 9.358, 1.395], [8.496, 0.99, 6.054], [10.754, 6.567, 0.713], [4.403, 6.934, 8.167], [0.755, 2.284, 8.226], [3.232, 2.818, 9.344], [0.601, 0.716, 5.857], [4.509, 7.276, 0.251], [8.317, 4.378, 0.08], [3.405, 4.736, 2.262], [4.58, 2.178, 2.131], [1.308, 7.603, 7.555], [6.691, 10.328, 1.074], [7.333, 6.734, 0.983], [0.092, 10.268, 8.214], [2.981, 9.979, 7.863], [1.754, 3.744, 4.263], [1.453, 9.189, 2.461], [9.262, 1.264, 0.621], [7.641, 9.348, 3.925], [9.917, 6.18, 5.956], [10.667, 8.897, 4.793], [2.079, 8.784, 10.412], [9.76, 8.217, 9.648], [5.316, 0.73, 4.657], [10.266, 3.49, 5.829], [2.339, 4.476, 7.248], [7.314, 1.522, 3.099], [5.081, 7.379, 2.899], [6.494, 2.042, 10.079], [5.414, 8.986, 6.084]], "Zn": [[7.114, 2.297, 7.146], [5.564, 7.6, 4.712], [6.314, 4.868, 5.936], [3.285, 5.014, 4.239], [2.76, 2.833, 2.685], [8.415, 2.499, 10.283], [6.789, 4.468, 9.482], [4.169, 5.854, 9.775], [9.248, 9.186, 8.106]]}}, "structure_relaxed_by_dft": {"cubic_cell_side_angstrom": 10.818, "positions_angstrom": {"In": [[3.043, 8.195, 3.449], [4.116, 3.281, 7.374], [9.312, 4.809, 7.383], [6.0, 8.379, 1.138], [8.3, 5.032, 2.117], [5.225, 5.612, 1.625], [2.464, 10.383, 1.006], [10.769, 5.104, 4.332], [6.438, 7.615, 7.609], [1.12, 9.416, 6.562], [4.108, 10.683, 6.2], [0.853, 10.643, 3.937], [1.376, 2.674, 6.069], [5.845, 2.84, 3.934], [8.793, 7.742, 5.031], [0.831, 7.278, 9.575], [6.458, 0.105, 9.416], [2.801, 6.442, 6.861], [0.05, 2.088, 1.608], [2.258, 0.852, 8.895], [9.859, 1.201, 7.567], [4.606, 2.416, 0.026], [8.973, 2.333, 4.45], [8.42, 10.704, 2.334], [1.626, 5.442, 1.322], [10.627, 7.86, 2.423], [7.01, 10.395, 5.648], [3.877, 8.767, 9.409], [1.312, 3.962, 9.33], [5.44, 0.287, 2.613], [10.123, 10.297, 10.421], [8.875, 6.372, 10.289]], "O": [[3.098, 1.639, 6.741], [5.993, 8.909, 9.303], [8.648, 2.94, 8.265], [10.535, 5.364, 8.996], [7.69, 6.033, 8.518], [6.461, 4.552, 2.889], [8.049, 8.796, 6.742], [2.264, 5.728, 10.091], [6.863, 6.629, 5.707], [1.839, 1.161, 2.501], [2.603, 9.679, 4.978], [5.944, 0.686, 7.379], [9.791, 3.727, 2.92], [3.56, 6.774, 4.998], [5.194, 4.492, 10.641], [7.357, 3.347, 5.387], [10.034, 0.937, 3.266], [1.046, 0.646, 10.684], [4.1, 9.64, 2.137], [9.271, 6.5, 3.323], [1.348, 6.45, 3.19], [3.972, 0.281, 10.326], [8.543, 0.053, 9.027], [1.148, 3.537, 0.651], [4.602, 3.97, 5.261], [5.975, 3.977, 7.724], [9.632, 9.347, 1.398], [8.476, 0.987, 6.037], [10.724, 6.55, 0.72], [4.395, 6.923, 8.138], [0.74, 2.274, 8.215], [3.222, 2.808, 9.329], [0.588, 0.709, 5.852], [4.488, 7.271, 0.24], [8.312, 4.362, 0.081], [3.4, 4.718, 2.248], [4.579, 2.165, 2.135], [1.309, 7.591, 7.546], [6.683, 10.313, 1.05], [7.321, 6.72, 0.983], [0.095, 10.249, 8.216], [2.974, 9.953, 7.852], [1.75, 3.74, 4.257], [1.455, 9.17, 2.451], [9.249, 1.248, 0.622], [7.605, 9.327, 3.895], [9.906, 6.17, 5.948], [10.639, 8.87, 4.778], [2.056, 8.781, 10.39], [9.726, 8.204, 9.633], [5.299, 0.741, 4.654], [10.24, 3.481, 5.823], [2.321, 4.46, 7.237], [7.313, 1.521, 3.103], [5.067, 7.351, 2.882], [6.481, 2.06, 10.068], [5.405, 8.972, 6.071]], "Zn": [[7.093, 2.296, 7.127], [5.565, 7.603, 4.683], [6.298, 4.874, 5.928], [3.283, 5.018, 4.218], [2.767, 2.826, 2.7], [8.414, 2.486, 10.262], [6.78, 4.419, 9.466], [4.161, 5.837, 9.741], [9.214, 9.172, 8.089]]}}, "run_times": ["melt and quench on the learned potential PET-MAD-S 1.6, 5 runs (98 atoms): 2,101 to 2,844 s each on 16 vCPUs (AMD EPYC, Intel Xeon).", "r²SCAN+rVV10 relaxation in VASP, 6 runs (98 atoms): 749 to 4,565 s each on 16 vCPUs (AMD EPYC, Intel Xeon).", "r²SCAN response to a field in VASP, 4 runs (98 atoms): 1,978 to 2,433 s each on 16 vCPUs (AMD EPYC, Intel Xeon).", "r²SCAN+rVV10 force constants in VASP, 4 runs (98 atoms): 1,436 to 2,086 s each on 16 vCPUs (AMD EPYC, Intel Xeon).", "r²SCAN+rVV10 elastic constants in VASP, 6 runs (98 atoms): 2,333 to 5,089 s each on 16 vCPUs (AMD EPYC, Intel Xeon).", "HSE06 levels in VASP, 4 runs (98 atoms): 186 to 278 s each on 16 vCPUs (Intel Xeon).", "r²SCAN optical spectrum in VASP, 4 runs (98 atoms): 1,033 to 2,398 s each on 16 vCPUs (AMD EPYC, Intel Xeon).", "melt and quench on the learned potential PET-MAD-S 1.6 (98 atoms): 6,493 s on 4 vCPUs (AMD EPYC)."]}